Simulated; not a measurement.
{"property": "capture of carriers at a defect's level", "host": "monoclinic HfO₂", "formula": "HfO2", "space_group": "P2_1/c", "defect": "F on a site of O next to Sn on a site of Hf", "symbol": "F_O–Sn_Hf", "level": "(+1/0)", "lies_on": "site 2 of O's 2 kinds (3 Hf at a mean 2.08 Å in the crystal)", "method": "Every value is calculated by DFT, and not measured, in our plane-wave PAW DFT code. Each is under its method's name: the screened hybrid HSE06; DD-r²SCAN, which is r²SCAN with a share of 1/ε∞ = 0.22 of unscreened exact exchange; the middle-range hybrid HISS; or plain r²SCAN, whose gap is too narrow. The cell has 144 sites, on r²SCAN's lattice, with one mean-value k-point and smooth cutoffs centred on 510 eV (HSE06 and HISS) and 570 eV (DD-r²SCAN and r²SCAN). Each charge's start came from a search of many sites, shapes and spins in r²SCAN and HSE06, on an earlier build. HSE06 relaxed those starts. To find two states that a downhill path joins, one charge's structure is then given the other charge and relaxed. Each method relaxed both states at those spins, and followed each along the line through the minima, with closed shells kept unpolarised. Lower electronic states were searched for at both minima's structures, and not at the other points. The points take a looser SCF tolerance than the default, which moved a test's energy by under 0.2 meV. Where the carrier leaves its orbital on the defect, the difference of the two curves is extended as a straight line. Levels have Kumagai and Oba's correction (Phys. Rev. B 89, 195205), and count from that method's own band edges. The ions beyond the cell are added, as a second vibration that a point charge displaces, to the relaxation energies, Huang–Rhys factors, light, barriers and cross-sections. Cross-sections follow Alkauskas, Yan and Van de Walle (Phys. Rev. B 90, 075202), on each method's anharmonic curves. All take HSE06's electron–phonon coupling with the bands within 26 meV of the edge, uncorrected for the cell's charge, and a point charge's Sommerfeld factor at HSE06's harmonic mean mass. That analysis is by our own code. There is no spin–orbit coupling, dispersion term, vibrational entropy or narrowing of the gap by vibrations.", "lab_check": {"result": "This kind missed most of the marks that were set before it was compared with measurements. Only its levels passed. The figures are HSE06's, mostly for Si, Ge and GaN, and no gate oxide or silicon nitride was checked.", "levels": "Passed in HSE06 and DD-r²SCAN, and missed in the other two. 55 of 57 were found, and missed by 0.13 eV on average (10% of the gap), and by up to 0.67. DD-r²SCAN's missed by 0.13, HISS's by 0.18 and r²SCAN's by 0.28. Differences within a host missed by 0.14 eV, which is 90% of their mean size, though those over 0.2 eV had the right sign in 93% of pairs. The only three in oxides (Ga₂O₃ and ZnO) were all about 0.4 eV too shallow (34 to 71% of their depth). HSE06's gaps of GaN and AlN are 8% too narrow, and the other hybrids' 5 to 16% too wide. Oxides' gaps may be further off.", "relaxation_energies": "Missed. 20 were too large by 0.17 eV on average (53% of the measured mean), as an offset and not a factor, and the other hybrids' were larger still. In GaN about 0.07 eV of that comes from how the measured ones are defined. Changes within a host were good to 28%, and those over 0.1 eV had the right sign in 96% of pairs. Ten phonon energies were 37% too low, largely as they leave out the ions beyond the cell.", "light": "Missed. All 16 energies were too low, by 0.45 eV on average (17%; DD-r²SCAN's missed by 12% and HISS's by 11%) and by up to 1.3 in ZnO, though changes over 0.2 eV within a host all had the right sign. Ten widths in GaN were within 11% on average, but their order was unreliable.", "cross_sections": "Missed badly. 30 of 44 got a value. The 16 that release under three times their relaxation energy were off by a median factor of 10, and by up to 10⁵. The other 14 were off by a median factor of about 6,000, and by up to 10¹⁰ or more, nearly all too low, as were all 7 at attractive centres.", "barriers": "Missed. The cross-sections' own had a value for only 11, which missed by 0.02 eV on average, or as much as their size. Of the 16 classical barriers on the curves, 8 were under 0.1 eV, and the rest were 0.12 to 2.3 eV. So a high barrier or a small cross-section here doesn't show that the real capture is slow."}, "known_error": "A random sample, of 69 levels of 25 defects, was repeated in HSE06 in a cell about twice as large, at one k-point. In gaps over 2 eV the levels moved by 0.3% of the gap on average, the relaxation energies by 1.5% of their mean and the barriers by 5% of theirs. In narrower gaps those were 1.3%, 7% and 27%, the last mostly in a few cases. Cross-sections typically moved under twofold, but at worst by over 10⁵ (in Ge). By the later, fuller set of those repeats, about one in nine distances between the minima, and one in seven Huang–Rhys factors, moved by 10% or more. Searching 26 crossings in all coordinates changed their barriers by about 20% of their mean, and lowered 5 by over 0.1 eV. In a small cell, VASP's HSE06 repeated 172 sums of the two relaxation energies to 0.3% of their mean in the wider gaps, and to 0.5% in the narrower. In one more it ended in another electronic state, and was 55% higher. A barrier that rests on an extended curve is rough. Searching 61 defects again, with three times the random moves, found a lower state at 7 of their 183 stable charges (4%).", "definitions": "Q is the mass-weighted distance along the straight line from the higher charge's minimum (x = 0) to the lower's (x = 1). A charge's relaxation energy is its energy at the other's structure above its own minimum. Its phonon energy is from the cell's curvature along Q about that minimum, and its Huang–Rhys factor counts the phonons in its relaxation. A barrier on the curves is the least classical energy at which the two states meet, with the carrier at its band's edge. Tunnelling or a crossing off the line can make a real activation energy far lower, and a repulsive centre's field adds to it. Marcus's is (released − λ)²/4λ, for the mean relaxation energy λ, where the two are within twofold. A capture is inverted if it releases more than the final charge's relaxation energy. Light's energies are vertical ones, between the level and that band's edge. They're given where they lie in the gap and both charges keep the carrier on the defect, and don't show that it glows. A width is at half height, for a Gaussian. It takes one vibration along the line for all those in the cell, and so is narrower than they would give wherever soft and stiff ones both take part. A cross-section is for direct capture by many phonons alone, into one final structure, and is the coefficient over √(3kT/m), with the density-of-states mass. It leaves out capture through excited or hydrogen-like states, other vibrations, Auger capture and light, so a real one can be far larger. The carrier is taken to be in its band, though many oxides trap holes by themselves. A host's atom between the sites, with an empty site beside it, has sometimes just swung aside by about 1 Å, with its bonds whole. A small v is a vacancy.", "notes_with_values_in_HSE06_unless_they_name_another_method": ["In this host HSE06 traps a hole with no defect, about 0.11 eV from its band's edge. So a defect binds one only by as much as its level is deeper than that.", "Some of these results are doubtful; see the notes after them."], "band_gap_eV": {"HSE06": 5.72, "DD-r²SCAN": 6.58, "HISS": 6.58, "r²SCAN": 4.59}, "level_above_valence_band_eV": {"HSE06": 4.33, "DD-r²SCAN": 4.87, "HISS": 5.06, "r²SCAN": 3.57}, "distance_between_the_minima_u½Å": {"HSE06": 2.29, "DD-r²SCAN": 2.5, "HISS": 2.52, "r²SCAN": 2.18}, "longest_move_of_an_atom_Å": {"HSE06": 0.23, "DD-r²SCAN": 0.25, "HISS": 0.25, "r²SCAN": 0.21}, "part_of_each_relaxation_energy_from_ions_beyond_the_cell_eV": 0.28, "states": [{"charge": 1, "net_spin_μB": 0, "structure_in_HSE06": "One F lies on a 3-fold site of O, with 2 Hf at 2.14 to 2.26 Å, 1 Sn at 2.22 Å and 5 O at 2.47 to 2.76 Å. One Sn lies on a 7-fold site of Hf, with 6 O at 2.02 to 2.25 Å and 1 F at 2.22 Å. Those two atoms are 2.22 Å apart.", "relaxation_energy_eV": {"HSE06": 1.41, "DD-r²SCAN": 1.51, "HISS": 1.59, "r²SCAN": 1.29}, "phonon_energy_meV": {"HSE06": 47, "DD-r²SCAN": 45, "HISS": 46, "r²SCAN": 46}, "Huang_Rhys_factor": {"HSE06": 28.0, "DD-r²SCAN": 31.0, "HISS": 32.0, "r²SCAN": 25.0}}, {"charge": 0, "net_spin_μB": 1, "structure_in_HSE06": "One F lies on a 3-fold site of O, with 2 Hf at 2.08 to 2.22 Å, 1 Sn at 2.34 Å and 2 O at 2.46 to 2.64 Å. One Sn lies on a 7-fold site of Hf, with 6 O at 2.05 to 2.55 Å and 1 F at 2.34 Å. Those two atoms are 2.34 Å apart.", "relaxation_is_a_rough_one_from_an_extended_curve_in": "r²SCAN", "relaxation_energy_eV": {"HSE06": 1.21, "DD-r²SCAN": 1.29, "HISS": 1.37, "r²SCAN": 1.06}, "phonon_energy_meV": {"HSE06": 39, "DD-r²SCAN": 37, "HISS": 38, "r²SCAN": 38}, "Huang_Rhys_factor": {"HSE06": 27.0, "DD-r²SCAN": 30.0, "HISS": 32.0, "r²SCAN": 24.0}}], "electron_capture": {"reaction": "F_O–Sn_Hf(+1) + e⁻ → F_O–Sn_Hf(0)", "centre": "attractive", "energy_released_eV": {"HSE06": 1.39, "DD-r²SCAN": 1.71, "HISS": 1.52, "r²SCAN": 1.02}, "barrier_rests_on_an_extended_curve_in": "HSE06, DD-r²SCAN, HISS and r²SCAN", "barrier_on_the_curves_eV": {"HSE06": 0.01, "DD-r²SCAN": 0.06, "HISS": 0.01, "r²SCAN": 0.0}, "Marcus's_barrier_eV": {"HSE06": 0.0, "DD-r²SCAN": 0.02, "HISS": 0.0, "r²SCAN": 0.01}, "emitted_light_eV": {"HSE06": 0.19, "DD-r²SCAN": 0.42, "HISS": 0.14}, "absorbed_light_that_frees_the_carrier_eV": {"HSE06": 2.8, "DD-r²SCAN": 3.22, "HISS": 3.1, "r²SCAN": 2.31}, "doubts_on_the_cross_section": "A value over 2.7e-14 cm² passes what s-wave scattering allows at 300 K, so it only shows that the capture is very fast.", "direct_multiphonon_cross_section_at_300_K_cm²": {"HSE06": 5.6e-13, "DD-r²SCAN": 2.3e-13, "HISS": 7.5e-13, "r²SCAN": 6.2e-13}, "its_range_among_the_hybrids_in_decades": 0.5, "in_HSE06": {"coupling_eV_per_u½Å": 0.069, "coupling_taken_at": "F_O–Sn_Hf(0)", "Sommerfeld_factor_at_300_K": 10.0, "coefficient_at_300_K_cm³_per_s": 5.3e-06, "cross_section_cm²": {"150 K": 1.1e-12, "450 K": 3.7e-13}, "its_activation_energy_near_300_K_eV": -0.03}}, "hole_capture": {"reaction": "F_O–Sn_Hf(0) + h⁺ → F_O–Sn_Hf(+1)", "centre": "neutral", "energy_released_eV": {"HSE06": 4.33, "DD-r²SCAN": 4.87, "HISS": 5.06, "r²SCAN": 3.57}, "Marcus's_barrier_eV": {"HSE06": 1.74, "DD-r²SCAN": 2.15, "HISS": 2.16, "r²SCAN": 1.21}, "emitted_light_eV": {"HSE06": 2.92, "DD-r²SCAN": 3.36, "HISS": 3.47, "r²SCAN": 2.28}, "its_width_at_0_K_eV": {"HSE06": 0.61, "DD-r²SCAN": 0.61, "HISS": 0.63, "r²SCAN": 0.59}, "absorbed_light_that_frees_the_carrier_eV": {"HSE06": 5.53, "DD-r²SCAN": 6.16, "HISS": 6.43}, "doubts_on_the_cross_section": "In HSE06 the capture releases over three times its relaxation energy, where one vibration gives far too little, and other routes usually take over.", "direct_multiphonon_cross_section_at_300_K_cm²": {"HSE06": "under 1e-24", "DD-r²SCAN": "under 1e-24", "HISS": "under 1e-24", "r²SCAN": "under 1e-24"}, "in_HSE06": {"coupling_eV_per_u½Å": 0.005, "coupling_taken_at": "F_O–Sn_Hf(+1)", "Sommerfeld_factor_at_300_K": 1.0}}, "agreement_between_methods": {"the_level_lies": {"in the gap's upper half": "HSE06, DD-r²SCAN, HISS and r²SCAN"}, "the_lower_barrier_on_the_curves_is": {"the electron's": "HSE06, DD-r²SCAN, HISS and r²SCAN"}, "the_electron's_capture_is": {"inverted": "HSE06, DD-r²SCAN and HISS", "not inverted": "r²SCAN"}, "the_hole's_capture_is": {"inverted": "HSE06, DD-r²SCAN, HISS and r²SCAN"}, "range_of_λ_among_the_hybrids_as_percent_of_its_mean": 12}, "atoms_in_HSE06": {"orbital_that_takes_the_carrier": "By Löwdin's projections at x = 0.5 and one k-point, which can make like atoms differ, it has 47% on Sn1 (mostly s) and 6% on O2 (mostly p), and 3% on the half of the atoms that is furthest from the defect.", "bonds_and_near_distances_that_change_most_Å_from_+1_to_0": ["O6–Sn1 2.251 → 2.552", "O5–Sn1 2.115 → 2.319", "O2–Sn1 2.076 → 2.212", "F1–Sn1 2.219 → 2.343", "Hf3–O6 2.285 → 2.194", "Hf4–O2 2.270 → 2.180"], "columns": "atom | place at x = 0, in Å from the defect's middle | move to x = 1, in Å | moments at x = 0 and 1, in μB | Bader charges likewise", "nearest_atoms": ["F1 | 0.65 0.81 -0.39 | 0.01 0.12 -0.03 | 0.00 0.04 | -0.81 -0.82", "Sn1 | -0.65 -0.81 0.39 | 0.06 -0.06 0.04 | 0.00 0.42 | 2.64 2.10", "O1 | 1.14 -1.72 0.55 | 0.08 -0.07 0.08 | 0.00 0.07 | -1.34 -1.34", "O2 | -1.26 -2.15 -1.07 | -0.05 -0.08 -0.09 | 0.00 0.09 | -1.37 -1.38", "O3 | 0.17 0.00 2.13 | 0.01 -0.02 0.11 | 0.00 0.05 | -1.34 -1.35", "O4 | -1.67 -2.25 1.52 | -0.04 -0.04 0.02 | 0.00 0.03 | -1.39 -1.39", "O5 | -2.15 0.39 1.27 | -0.09 0.07 0.10 | 0.00 0.06 | -1.39 -1.39", "O6 | -1.59 0.35 -1.30 | -0.14 0.11 -0.14 | 0.00 0.06 | -1.38 -1.39", "Hf2 | -0.17 1.52 -2.37 | -0.01 0.00 -0.01 | 0.00 0.01 | 2.78 2.78", "O7 | 1.57 2.55 -1.98 | 0.01 0.02 -0.02 | 0.00 0.00 | -1.36 -1.37", "O8 | 1.02 -0.01 -3.00 | 0.00 0.00 0.00 | 0.00 0.00 | -1.36 -1.36", "O9 | 1.14 3.36 0.60 | 0.02 0.04 -0.01 | 0.00 0.00 | -1.36 -1.36", "Hf3 | -2.80 1.90 -0.13 | 0.02 -0.03 0.00 | 0.00 0.01 | 2.77 2.78", "Hf4 | -0.15 -3.71 -2.30 | -0.02 0.01 0.00 | 0.00 0.01 | 2.77 2.77"]}, "curves_in_HSE06": {"columns": "x | Q in u½Å | the cell's energy in eV above its own minimum, of F_O–Sn_Hf(+1) | of F_O–Sn_Hf(0). Brackets mark a point that the curve leaves out, as one charge's electrons are changing their state there or before it, and a dash one that wasn't obtained.", "points": ["-1.20 | -2.76 | 2.638 | –", "-0.92 | -2.11 | 1.431 | –", "-0.63 | -1.45 | 0.627 | –", "-0.33 | -0.76 | 0.162 | (1.443)", "0.00 | 0.00 | 0.000 | 0.922", "0.25 | 0.57 | 0.081 | 0.539", "0.50 | 1.14 | 0.307 | 0.243", "0.75 | 1.72 | 0.660 | 0.061", "1.00 | 2.29 | 1.124 | 0.000", "1.38 | 3.16 | 2.010 | 0.136", "1.80 | 4.12 | 3.210 | 0.589", "2.25 | 5.14 | 4.686 | 1.385", "2.73 | 6.26 | 6.473 | 2.583"]}, "host_crystal": {"primitive_cell_Å": ["5.1136 0.0000 -0.0068", "0.0000 5.1816 0.0000", "-0.8647 0.0000 5.2237"], "supercell_matrix": [[-1, 2, -1], [1, 2, 1], [2, -1, -1]], "nearest_image_Å": 12.4, "means_over_directions_in_r²SCAN": {"optical_permittivity": 4.55, "static_permittivity": 17.6, "mean_longitudinal_optical_phonon_meV": 83}, "masses_of_one_band_and_valley_in_HSE06": {"electron": {"density_of_states": 1.6, "harmonic_mean": 1.3}, "hole": {"density_of_states": 3.1, "harmonic_mean": 2.7}}}, "notes_on_the_results": {"notes_with_values_in_HSE06_unless_they_name_another_method": ["This F_O–Sn_Hf(+1) lies 0.08 eV above the lowest that was found at that charge, and so is metastable. The level between the two charges' lowest states is at 4.40 eV from the valence band's edge.", "F_O–Sn_Hf(0) is never the lowest charge (a negative U), by at least 0.24 eV: +1 and -1 are equal at 4.17 eV from the valence band's edge."]}, "run_times": ["HSE06 relaxation and search for lower electronic states in our DFT code, 4 runs (144 atoms): 29 to 33 s each on one H100.", "HSE06 in our DFT code: both charges' relaxations, the points of both curves, and the searches for lower electronic states (144 atoms): 202 s on one H100.", "HSE06 relaxation of the perfect supercell, and band edges in the primitive cell, in our DFT code (144 atoms): 19 s on one H200.", "HSE06 electron–phonon couplings with the band edges in our DFT code (144 atoms): 160 s on one H100.", "DD-r²SCAN in our DFT code: both charges' relaxations, the points of both curves, and the searches for lower electronic states (144 atoms): 317 s on one H100.", "DD-r²SCAN relaxation of the perfect supercell, and band edges in the primitive cell, in our DFT code (144 atoms): 26 s on one H200.", "HISS in our DFT code: both charges' relaxations, the points of both curves, and the searches for lower electronic states (144 atoms): 267 s on one H100.", "HISS relaxation of the perfect supercell, and band edges in the primitive cell, in our DFT code (144 atoms): 49 s on one H200.", "r²SCAN in our DFT code: both charges' relaxations, the points of both curves, and the searches for lower electronic states (144 atoms): 1,104 s on 32 vCPUs (AMD EPYC 9755).", "r²SCAN relaxation of the perfect supercell, and band edges in the primitive cell, in our DFT code (144 atoms): 21 s on 32 vCPUs (AMD EPYC)."]}